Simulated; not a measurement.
{"formula": "CH6GeI3N3", "space_group": "P2_1/c", "property": "Bader charges", "method": {"name": "r²SCAN+rVV10, with Bader's analysis of the density", "program": "our DFT code", "known_error": "In our tests on over 100 crystals, our DFT code's and VASP's mean charges of an element differed by 0.01 e in the median, and by about 0.3 e at most, in perchlorates, where our DFT code's match a calculation with all the electrons."}, "notes": ["A Bader charge is not an oxidation state: in a salt it's usually smaller, and in an alloy it also counts how the atoms share the space.", "Our own script averages the atoms' charges, and gives any maximum of the density on a bond between two like atoms of a non-metal or metalloid to those atoms.", "The values leave out spin–orbit coupling.", "The remaining notes are on the crystal's structure and ground state.", "The gap in r²SCAN+rVV10 is typically 20 to 30% too narrow, by our tests."], "structure": {"cell": {"a": 9.112, "b": 7.24, "c": 17.824, "beta": 120.64}, "sites": [["Ge", "4e", 0.0302, 0.0979, 0.2605], ["C", "4e", 0.3233, 0.6911, 0.5811], ["N", "4e", 0.1692, 0.6692, 0.5707], ["N", "4e", 0.3415, 0.7169, 0.0218], ["N", "4e", 0.4586, 0.6188, 0.6503], ["H", "4e", 0.0667, 0.7298, 0.5201], ["H", "4e", 0.1564, 0.6189, 0.6199], ["H", "4e", 0.2373, 0.6801, 0.9648], ["H", "4e", 0.4483, 0.5683, 0.7002], ["H", "4e", 0.4554, 0.7171, 0.025], ["H", "4e", 0.4233, 0.1382, 0.8402], ["I", "4e", 0.1191, 0.158, 0.6549], ["I", "4e", 0.2028, 0.1785, 0.9097], ["I", "4e", 0.3115, 0.638, 0.8109]], "relaxed_in": "r²SCAN+rVV10", "starting_structure": "a measured one from the Crystallography Open Database"}, "values": {"mean_charges_e": {"Ge": 0.74, "C": 1.87, "N": -1.3, "H": 0.47, "I": -0.5}, "mean_basin_volumes_Å3": {"Ge": 19.8, "C": 4.5, "N": 17.6, "H": 3.5, "I": 50.3}}, "ground_state": {"method": "r²SCAN+rVV10", "program": "our DFT code", "energy_above_hull_meV_per_atom": 30, "magnetic_order": "none"}, "run_times": {"this_property": ["Our DFT code, r²SCAN+rVV10 single point with Bader charges (56 atoms, 48 k-points): 46 s on 16 vCPUs (AMD EPYC)."]}}